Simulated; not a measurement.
{"material": "amorphous Hf₃₃Zr₃₁Ta₂₁Al₁₅ oxide", "family": "amorphous high-κ oxides", "design": {"base": "Hf", "second": "Ta", "second_percent": 21, "third": "Zr", "third_percent": 31, "fourth": "Al", "fourth_percent": 15, "nitrogen": 0}, "nominal_atomic_percent": {"Al": 4.95, "Hf": 10.89, "O": 67.0, "Ta": 6.93, "Zr": 10.23}, "method": "One cell of this glass, which learned potentials quenched from the melt and DFT then relaxed. One cell's values scatter about the glass's. Springs kept the hot anions from pairing. So fast a quench leaves more disorder than a real glass has, and the composition may really crystallise or unmix. VASP then calculated the cells in r²SCAN+rVV10 at one k-point, without spin. A cell counts as relaxed if no force is over 0.15 eV/Å. A learned potential proposes how the ions follow a strain or a field, and directions in which it slides are pinned. That can leave one cell's modulus a fifth too high. The moduli are Voigt's averages, an upper bound. Neighbours are counted within 1.32 times the cation's usual distance to its three nearest anions, and their means are over the cations. The mean bond length averages each kind of bond's median. The formation energy is from the elements' crystals and molecules, whose runs had their own cutoff and k-meshes, with no correction. The electrons' responses are plain r²SCAN's. The spectrum is of independent electrons on a finer mesh, with the empty bands raised by HSE06's shift. Tauc's line is fitted where α is 30,000 to 200,000 per cm, and no gap is given where it ends well below the cells' lowest transitions. The index is at 633 nm, from ε∞ in a finite field, with that spectrum's dispersion.", "check_against_measurements": {"summary": "Against measurements on dense films and bulk glasses of oxides and oxynitrides, this method's mean error, and its root-mean-square error in a change, were: density 1% low and 5% (45 cases); Young's modulus 18% low and 21% (29 cases); index 1% high and 3% (34 cases); dielectric constant κ 3% low and 37% (76 cases); Tauc gap 13% low and 23% (31 cases, and 1 with no value). Over amorphous materials of all sorts, they were 1% high and 2% for 50 bond lengths, and 1% high and 13% for 53 coordination numbers. No formation energy or thermal conductivity was compared.", "properties": {"density": {"bar": "met", "least_change_taken_as_resolved": "12%"}, "Young's modulus": {"bar": "missed, with an error in a change of 21% (23% among films), against a bar of 11% and 64% for predicting no change", "least_change_taken_as_resolved": "26%"}, "refractive index": {"bar": "missed, with an error in a change of 4.1% among films, against a bar of 3.5% and 19% for predicting no change", "least_change_taken_as_resolved": "7%"}, "dielectric constant κ": {"bar": "missed, with an error in a change of 37% (45% among films), against a bar of 15% and 90% for predicting no change", "least_change_taken_as_resolved": "57%"}, "Tauc gap": {"bar": "missed, with an error in a change of 23%, against a bar of 9% and 39% for predicting no change", "least_change_taken_as_resolved": "26%"}, "mean bond length": {"bar": "missed, with an error in a change of 2.7% among films, against a bar of 2% and 22% for predicting no change", "least_change_taken_as_resolved": "4%"}, "mean coordination number": {"bar": "missed, with an error in a change of 13% (15% among films), against a bar of 10% and 69% for predicting no change", "least_change_taken_as_resolved": "17%"}}}, "known_limit": "In the comparison with measurements, five of nine films with much La or Zr had a calculated κ of 1.6 to 1.8 times the measured one, though two of LaLuO₃ had a third too little. So a rise in κ that comes from adding either may not be real.", "atoms_in_the_cell": {"Al": 5, "Hf": 11, "O": 67, "Ta": 7, "Zr": 10}, "density_g_per_cm3": 7.157, "youngs_modulus_gpa": 108.274, "mean_coordination": 6.0, "mean_bond_length_angstrom": 2.052, "formation_energy_ev_per_atom": -3.458, "static_dielectric_constant": 20.754, "refractive_index": 2.094, "tauc_gap_ev": 5.063, "bulk_modulus_gpa": 104.727, "shear_modulus_gpa": 40.775, "electronic_dielectric_constant": 4.24, "hse06_gap_between_levels_at_gamma_ev": 5.004, "failures": [], "structure_from_the_learned_potential": {"cubic_cell_side_angstrom": 10.79, "positions_angstrom": {"Al": [[9.033, 5.191, 1.642], [9.577, 2.477, 3.423], [5.478, 9.192, 8.926], [9.868, 2.785, 8.729], [3.725, 3.414, 6.447]], "Hf": [[8.091, 7.699, 10.516], [10.736, 7.87, 2.664], [4.234, 2.229, 0.816], [2.149, 4.308, 9.002], [8.167, 8.416, 7.244], [5.243, 8.711, 1.387], [2.524, 5.804, 1.124], [2.729, 9.202, 4.455], [0.411, 7.004, 6.511], [2.638, 10.197, 1.344], [2.958, 1.234, 8.653]], "O": [[2.426, 5.14, 5.655], [8.219, 3.598, 8.375], [3.517, 2.913, 9.689], [7.387, 4.402, 1.633], [2.065, 7.844, 7.355], [4.479, 7.738, 8.632], [10.078, 3.245, 6.9], [6.289, 9.101, 3.08], [2.101, 3.009, 7.335], [7.825, 2.31, 3.283], [10.639, 1.342, 2.478], [2.489, 6.267, 9.782], [4.048, 4.264, 1.144], [9.466, 9.483, 3.521], [3.992, 4.719, 7.781], [0.88, 8.792, 9.626], [9.34, 6.667, 7.306], [1.465, 4.342, 0.256], [0.887, 6.794, 1.418], [6.69, 5.718, 6.794], [6.242, 9.346, 7.317], [6.234, 0.693, 5.022], [10.03, 3.8, 2.095], [9.562, 1.067, 8.252], [6.644, 1.128, 7.712], [3.849, 10.102, 5.772], [7.462, 3.212, 5.765], [7.837, 5.252, 4.418], [4.815, 4.124, 5.188], [4.335, 10.538, 8.567], [0.9, 5.273, 7.664], [7.14, 7.377, 8.756], [10.515, 5.385, 5.382], [5.288, 2.396, 2.722], [9.129, 6.612, 2.747], [0.904, 8.003, 4.553], [1.363, 0.146, 8.14], [3.456, 8.729, 2.606], [9.428, 1.166, 4.9], [6.831, 7.237, 1.371], [0.864, 9.605, 2.021], [2.883, 0.239, 3.318], [4.802, 0.073, 1.495], [6.299, 9.111, 10.478], [2.699, 5.585, 3.092], [3.368, 9.006, 10.686], [10.643, 0.407, 10.673], [3.861, 7.502, 5.001], [7.793, 0.287, 1.606], [4.293, 6.885, 0.957], [2.597, 2.682, 4.992], [2.156, 2.402, 2.062], [1.032, 0.017, 4.902], [9.01, 9.138, 9.08], [8.832, 5.841, 0.002], [10.395, 8.965, 6.749], [9.425, 8.602, 0.994], [2.717, 0.903, 10.772], [4.228, 1.795, 7.022], [6.119, 5.11, 10.01], [0.229, 2.991, 4.393], [8.45, 10.311, 6.356], [0.737, 2.774, 9.37], [5.578, 5.795, 3.362], [6.029, 2.326, 10.752], [9.33, 2.767, 10.538], [7.969, 7.896, 5.281]], "Ta": [[1.694, 1.666, 3.748], [10.019, 10.164, 5.182], [3.829, 5.746, 4.494], [2.549, 8.016, 9.152], [0.891, 3.925, 5.985], [5.32, 0.203, 6.613], [10.594, 10.307, 9.007]], "Zr": [[0.415, 2.681, 0.698], [6.341, 0.623, 2.915], [8.502, 4.941, 6.393], [5.513, 5.977, 8.281], [8.212, 1.569, 6.691], [7.33, 7.209, 3.628], [6.552, 3.717, 3.997], [5.652, 5.44, 1.21], [9.62, 10.502, 1.557], [7.475, 3.528, 10.299]]}}, "structure_relaxed_by_dft": {"cubic_cell_side_angstrom": 10.746, "positions_angstrom": {"Al": [[8.993, 5.134, 1.689], [9.517, 2.385, 3.369], [5.446, 9.181, 8.927], [9.838, 2.754, 8.666], [3.692, 3.429, 6.389]], "Hf": [[8.018, 7.639, 10.504], [10.711, 7.833, 2.613], [4.236, 2.248, 0.84], [2.155, 4.312, 8.973], [8.115, 8.34, 7.256], [5.212, 8.684, 1.452], [2.501, 5.788, 1.138], [2.684, 9.191, 4.49], [0.397, 6.968, 6.509], [2.628, 10.189, 1.34], [2.936, 1.28, 8.616]], "O": [[2.444, 5.056, 5.636], [8.209, 3.691, 8.322], [3.537, 2.946, 9.667], [7.325, 4.418, 1.779], [2.069, 7.784, 7.313], [4.462, 7.731, 8.597], [10.04, 3.179, 6.86], [6.261, 9.085, 3.161], [2.109, 2.99, 7.32], [7.774, 2.279, 3.257], [10.594, 1.285, 2.417], [2.506, 6.249, 9.757], [4.004, 4.265, 1.237], [9.404, 9.419, 3.343], [3.983, 4.717, 7.728], [0.829, 8.698, 9.572], [9.319, 6.622, 7.34], [1.47, 4.302, 0.256], [0.821, 6.73, 1.32], [6.7, 5.914, 6.68], [6.212, 9.297, 7.31], [6.291, 0.706, 5.053], [9.981, 3.73, 2.077], [9.53, 1.048, 8.173], [6.671, 1.155, 7.692], [3.842, 10.109, 5.754], [7.463, 3.225, 5.709], [7.809, 5.311, 4.42], [4.795, 4.108, 5.137], [4.343, 10.545, 8.559], [0.888, 5.226, 7.624], [7.099, 7.316, 8.752], [10.46, 5.347, 5.363], [5.256, 2.392, 2.749], [9.12, 6.575, 2.724], [0.787, 8.003, 4.573], [1.42, 0.093, 8.079], [3.42, 8.696, 2.632], [9.344, 1.009, 4.784], [6.826, 7.227, 1.459], [0.859, 9.556, 1.952], [2.874, 0.222, 3.336], [4.78, 0.084, 1.51], [6.268, 9.032, 10.474], [2.602, 5.706, 3.124], [3.353, 8.976, 10.656], [10.615, 0.367, 10.527], [3.802, 7.497, 5.07], [7.738, 0.245, 1.567], [4.272, 6.874, 0.989], [2.515, 2.633, 4.989], [2.144, 2.346, 2.062], [0.951, 10.67, 4.845], [8.915, 9.073, 9.052], [8.688, 5.694, 0.021], [10.393, 8.964, 6.859], [9.416, 8.508, 0.922], [2.702, 0.927, 10.717], [4.236, 1.83, 6.993], [6.05, 5.154, 9.969], [0.158, 2.922, 4.382], [8.404, 10.225, 6.368], [0.764, 2.724, 9.303], [5.535, 5.84, 3.38], [6.036, 2.469, 0.032], [9.306, 2.739, 10.458], [8.375, 8.005, 5.19]], "Ta": [[1.623, 1.594, 3.734], [9.881, 9.928, 5.117], [3.822, 5.771, 4.474], [2.529, 8.002, 9.119], [0.886, 3.868, 5.943], [5.319, 0.237, 6.624], [10.546, 10.209, 8.831]], "Zr": [[0.446, 2.62, 0.655], [6.346, 0.628, 2.929], [8.487, 4.936, 6.364], [5.487, 6.0, 8.2], [8.201, 1.526, 6.575], [7.387, 7.243, 3.644], [6.525, 3.741, 3.947], [5.622, 5.424, 1.211], [9.576, 10.43, 1.431], [7.512, 3.632, 10.239]]}}, "run_times": ["melt and quench on the learned potential PET-MAD-S 1.6 (with VASP's single points, to correct its pressure), 6 runs (100 to 103 atoms): 5,325 to 7,138 s each on 4 vCPUs (AMD EPYC, Intel Xeon).", "r²SCAN+rVV10 relaxation in VASP, 6 runs (100 to 103 atoms): 414 to 3,251 s each on 16 vCPUs (AMD EPYC, Intel Xeon).", "r²SCAN response to a field in VASP, 4 runs (100 to 103 atoms): 1,704 to 2,458 s each on 16 vCPUs (AMD EPYC).", "r²SCAN+rVV10 force constants in VASP, 4 runs (100 to 103 atoms): 710 to 834 s each on 16 vCPUs (AMD EPYC).", "r²SCAN+rVV10 elastic constants in VASP, 6 runs (100 to 103 atoms): 848 to 4,474 s each on 16 vCPUs (AMD EPYC, Intel Xeon).", "HSE06 levels in VASP, 4 runs (100 to 103 atoms): 150 to 376 s each on 16 vCPUs (AMD EPYC, Intel Xeon).", "r²SCAN optical spectrum in VASP, 4 runs (100 to 103 atoms): 553 to 1,447 s each on 16 vCPUs (AMD EPYC, Intel Xeon)."]}